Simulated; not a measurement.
{"formula": "La2Pd4BiAs3", "space_group": "P-4m2", "property": "orbital make-up of the electronic states", "method": {"name": "r²SCAN, with Löwdin's projections of the states", "program": "our DFT code", "known_error": "In our tests on 61 crystals, our DFT code and VASP agreed within 0.05 eV on a centre and 1 point on a share nine times in ten, but another choice of orbitals often changes a share by 10 to 60% of itself, and typically moves a centre by 0.1 eV, or by 0.3 for an early metal's d and 0.7 for a metal's p."}, "notes": ["Our DFT code projects the states on free atoms' orbitals, made orthogonal by Löwdin's method, and our own script averages over energy, so counts and shares are approximate.", "A shell's centre is the mean energy of the middle 80% of its filled states, over all its element's atoms, and its marks are the means around their 10% and 90% points. Its count includes its share of the bonds, so a formally empty shell has one too.", "Energies are from the Fermi level, and states are counted down to −12 eV, or −17 for La 5d, Bi 6s, Bi 6p, As 4s and As 4p. A shell may have gaps between its marks, so its centre is a mean and needn't be a level. Weight in a distant band can pull a mark far out, and the centre too.", "Densities of states are of both spins, and are converged to about 5%, except beside narrow peaks and in dips. Those at the Fermi level are averaged over about 0.1 eV, so beside a steep edge they take in its tail.", "The rest of the states lies in shells that aren't named, such as most elements' outer s, or in no orbital, as between the atoms. Most metals' empty p shells aren't projected on, so their neighbours' counts and shares take in part of that weight.", "The d shell of La is wide enough to take in part of the neighbours' states, so its weight in the filled states and at the Fermi level can be too high.", "The f shell of La is empty in the free atom, so its count is mixed in from other states, and its weight in the filled states and at the Fermi level depends much on the projection.", "These states are calculated without spin–orbit coupling, which would split Bi 6p."], "values": {"filled_shells": {"La 5d": {"electrons_per_atom": 2.0, "centre_eV": -2.58, "lower_mark_eV": null, "upper_mark_eV": -0.4}, "La 4f": {"electrons_per_atom": 0.2, "centre_eV": -1.93, "lower_mark_eV": -4.8, "upper_mark_eV": -0.2}, "Pd 4d": {"electrons_per_atom": 9.3, "centre_eV": -3.34, "lower_mark_eV": -5.0, "upper_mark_eV": -1.6}, "Bi 6s": {"electrons_per_atom": 1.7, "centre_eV": -11.3, "lower_mark_eV": -13.2, "upper_mark_eV": -4.1}, "Bi 6p": {"electrons_per_atom": 3.1, "centre_eV": -3.76, "lower_mark_eV": null, "upper_mark_eV": -0.9}, "As 4s": {"electrons_per_atom": 1.6, "centre_eV": -11.37, "lower_mark_eV": -12.3, "upper_mark_eV": -5.6}, "As 4p": {"electrons_per_atom": 3.6, "centre_eV": -3.65, "lower_mark_eV": -5.6, "upper_mark_eV": -0.7}}, "states_at_the_fermi_level_per_eV_per_atom": 0.59, "mean_states_per_eV_per_atom_in_ranges_from_the_fermi_level": {"−1.5 to 0 eV": 0.59, "−0.3 to 0 eV": 0.5, "0 to 0.3 eV": 0.44, "0 to 1.5 eV": 0.3}, "shares_at_the_fermi_level_percent": {"As 4p": 29, "Pd 4d": 28, "La 5d": 21, "Bi 6p": 9, "La 4f": 4, "As 4s": 2, "Bi 6s": 1, "the rest": 6}, "states_at_the_fermi_level_per_eV_per_atom_of_its_element": {"La 5d": 0.61, "La 4f": 0.13, "Pd 4d": 0.41, "Bi 6s": 0.064, "Bi 6p": 0.51, "As 4s": 0.048, "As 4p": 0.58}}, "structure": {"cell": {"a": 4.381, "c": 10.917}, "sites": [["La", "2g", 0, 0.5, 0.2259], ["Pd", "1a", 0, 0, 0], ["Pd", "1b", 0.5, 0.5, 0], ["Pd", "2g", 0, 0.5, 0.6503], ["Bi", "1c", 0.5, 0.5, 0.5], ["As", "1d", 0, 0, 0.5], ["As", "2g", 0, 0.5, 0.874]], "relaxed_in": "r²SCAN", "starting_structure": "a calculated one from the Alexandria database"}, "ground_state": {"method": "r²SCAN", "program": "our DFT code", "energy_above_hull_meV_per_atom": 80, "magnetic_order": "none"}, "notes_on_the_results": {"notes": ["Part of La 5d lies far down, among the s bands, which pull its lower mark down to −7.8 eV, so that isn't given as a value.", "Part of Bi 6p lies far down, among the s bands, which pull its lower mark down to −7.2 eV, so that isn't given as a value.", "Within 1.5 eV of the Fermi level the density of states, per eV and atom and averaged over about 0.1 eV, is highest (0.86) at −0.75 eV. Within 1.5 eV of the Fermi level it is lowest (0.21) at +1.05 eV."]}, "run_times": {"this_property": ["Our DFT code, r²SCAN single point with density of states (10 atoms, 256 k-points, 1,350-point k-mesh for the density of states): 87 s on 16 vCPUs (Intel Xeon)."]}}